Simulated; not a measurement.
{"formula": "Ba2TbRuO6", "space_group": "Fm-3m", "property": "magnetic ground state among collinear orders", "method": {"name": "r²SCAN", "program": "our DFT code", "known_error": "On insulators without a U in our tests, it told rightly whether a magnet has a net moment or is an antiferromagnet in 124 of 135, missed measured ordered moments by 0.4 μB on average, and gave an order to 9 of 22 that really have none. Its competing phases and elements may have used any of our builds. Put on one zero, their energies agreed within 0.13 meV per atom in nine of ten, but about one magnetic run in fifty ended in another state."}, "notes": ["The moments are spins alone, and a site's is that within a sphere whose radius is about 0.4 of its atom's shortest bond. That holds only a third to three quarters of a 4d or 5d ion's spin.", "Tb is calculated as trivalent, with its 4f electrons held in the core, so their moment and levels are left out. Its PAW file is pslibrary's, regenerated with an added f projector that was set by agreement with VASP.", "Tb's filled 4f level can really lie above the anions' bands, and narrow the gap greatly."], "caution": "Some of these results are doubtful; see the notes after them.", "values": {"magnetic_order_without_4f_moments": "antiferromagnetic", "kind_of_order_is_decided_in_this_method": true, "net_moment_without_4f_moments_μB_per_formula_unit": 0.0, "site_moments_without_4f_moments_μB": {"Ru": [1.58, -1.58], "O": [0.1, -0.1]}, "list_of_orders": [{"order": "the ground state's order (spins opposed in 2/3 of the Ru–Ru pairs at 5.92 Å)", "energy_meV_per_magnetic_atom": -49}, {"order": "spins opposed in half of the Ru–Ru pairs at 5.92 Å", "energy_meV_per_magnetic_atom": -39}, {"order": "parallel spins", "energy_meV_per_magnetic_atom": 0}, {"order": "no moments", "energy_meV_per_magnetic_atom": 923}]}, "structure": {"cell": {"a": 8.376}, "sites": [["Ba", "8c", 0.25, 0.25, 0.25], ["Tb", "4a", 0, 0, 0], ["Ru", "4b", 0.5, 0.5, 0.5], ["O", "24e", 0.2665, 0, 0]], "relaxed_in": "r²SCAN", "starting_structure": "a calculated one from the Alexandria database"}, "ground_state": {"method": "r²SCAN", "program": "our DFT code", "energy_above_hull_meV_per_atom": 0}, "notes_on_the_results": {"notes": ["By their coarse meshes of k-points, the list's energies can be several meV off.", "Spins are opposed in 2/3 of the Ru–Ru pairs at 5.92 Å and in none at 8.38 Å. The spins form alternating (100) layers, 4.2 Å apart.", "This is the lowest state found from four collinear starts. The list's distances and energies, per Ru, are from rougher runs with fewer k-points, on the structure relaxed from parallel spins. With the full k-points, and relaxed only where that promised a gain, this state lies 49 meV per Ru below parallel spins. Relaxing this order promised next to no gain, so its structure is the one to which the parallel start relaxed. In the list, the state at +923 is a metal.", "Without a U, the gap in r²SCAN of a compound with moments on an open d shell can be several times too narrow.", "The ground state leaves out spin–orbit coupling, which is strong on Ru, and can change or remove the moments, and with them the order and any gap."]}}